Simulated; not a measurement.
{"series": "surface segregation, as the face changes (dopant: C; crystal: Ge; cover: H)", "what_changes": "the face", "about": "These values are gathered from the members' own records, and the series may have further members that aren't given here. A pair of members is compared in the methods that have both. The methods disagree on it if two put it in opposite orders, each by more than any stated margin, and it's otherwise too close to tell if one is within that margin. Signs are counted likewise. A percentage is null where the mean size is within the margin. Agreement between methods doesn't show that they're right.", "quantities": [{"quantity": "the segregation energy from a deep layer to the lowest site in the outermost layer of the atoms that it replaces, with any cover left in place, in eV", "methods_and_checks": ["Plane-wave PAW DFT on slabs in the DFT code, with no zero-point terms. The structures were relaxed with r²SCAN+rVV10, and any other method is a single point on those. This sort of step missed our check against measurements. Against 6 measured segregation enthalpies on Si(001) and Ge(001), r²SCAN+rVV10 was off by 0.29 eV on average (53% of their mean size), and too low in 4. On the same structures the error was 0.30 eV (53%) in HSE06-D3(BJ), 0.26 eV (47%) in rev-vdW-DF2, 0.28 eV (51%) in RPBE. Of 9 differences over 0.3 eV between those cases, r²SCAN+rVV10 had the right sign in 8, and was off by 0.39 eV (72%) on average. The references are all one laboratory's, from growth that may not have reached equilibrium, and no compound was checked. RPBE has no dispersion term, so can put a state that dispersion binds, as it does a large adsorbed molecule, far too high. The methods' agreement is therefore also counted without it. "], "members": [{"member": "(001)-2×1, in a cell of four dimers", "r²SCAN+rVV10": -1.28, "HSE06-D3(BJ)": -1.38, "rev-vdW-DF2": -1.2, "RPBE": -1.28}, {"member": "(110)", "r²SCAN+rVV10": -1.57, "HSE06-D3(BJ)": -1.7, "rev-vdW-DF2": -1.41, "RPBE": -1.5, "ωB97M-V": -1.63}, {"member": "(111)", "r²SCAN+rVV10": -1.23, "HSE06-D3(BJ)": -1.34, "rev-vdW-DF2": -1.2, "RPBE": -1.32}], "agreement": {"margin": 0.03, "all methods but RPBE": {"on_each_member's_sign": {"agree": 3, "disagree": 0}, "on_each_pair's_order": {"agree": 2, "disagree": 0, "too_close_to_tell": 1}}, "all methods": {"on_each_member's_sign": {"agree": 3, "disagree": 0}, "on_each_pair's_order": {"agree": 2, "disagree": 1}}, "HSE06-D3(BJ) against r²SCAN+rVV10": {"on_each_member's_sign": {"agree": 3, "disagree": 0}, "on_each_pair's_order": {"agree": 3, "disagree": 0}, "mean_difference": -0.113, "mean_absolute_difference_as_percent_of_the_mean_size": 8.3, "mean_absolute_difference_in_changes_between_members_as_percent_of_their_mean_size": 8.8}, "rev-vdW-DF2 against r²SCAN+rVV10": {"on_each_member's_sign": {"agree": 3, "disagree": 0}, "on_each_pair's_order": {"agree": 2, "disagree": 0, "too_close_to_tell": 1}, "mean_difference": 0.09, "mean_absolute_difference_as_percent_of_the_mean_size": 6.6, "mean_absolute_difference_in_changes_between_members_as_percent_of_their_mean_size": 38.2}, "RPBE against r²SCAN+rVV10": {"on_each_member's_sign": {"agree": 3, "disagree": 0}, "on_each_pair's_order": {"agree": 2, "disagree": 1}, "mean_difference": -0.00667, "mean_absolute_difference_as_percent_of_the_mean_size": 3.9, "mean_absolute_difference_in_changes_between_members_as_percent_of_their_mean_size": 47.1}}}, {"quantity": "the segregation energy from a deep layer to the lowest site in the second outermost layer of the atoms that it replaces, with any cover left in place, in eV", "methods_and_checks": ["Plane-wave PAW DFT on slabs in the DFT code, with no zero-point terms. The structures were relaxed with r²SCAN+rVV10, and any other method is a single point on those. This sort of step missed our check against measurements. Against 6 measured segregation enthalpies on Si(001) and Ge(001), r²SCAN+rVV10 was off by 0.29 eV on average (53% of their mean size), and too low in 4. On the same structures the error was 0.30 eV (53%) in HSE06-D3(BJ), 0.26 eV (47%) in rev-vdW-DF2, 0.28 eV (51%) in RPBE. Of 9 differences over 0.3 eV between those cases, r²SCAN+rVV10 had the right sign in 8, and was off by 0.39 eV (72%) on average. The references are all one laboratory's, from growth that may not have reached equilibrium, and no compound was checked. RPBE has no dispersion term, so can put a state that dispersion binds, as it does a large adsorbed molecule, far too high. The methods' agreement is therefore also counted without it. "], "members": [{"member": "(001)-2×1, in a cell of four dimers", "r²SCAN+rVV10": -0.35, "HSE06-D3(BJ)": -0.4, "rev-vdW-DF2": -0.37, "RPBE": -0.41}, {"member": "(110)", "r²SCAN+rVV10": -0.42, "HSE06-D3(BJ)": -0.46, "rev-vdW-DF2": -0.36, "RPBE": -0.34, "ωB97M-V": -0.46}, {"member": "(111)", "r²SCAN+rVV10": -0.54, "HSE06-D3(BJ)": -0.62, "rev-vdW-DF2": -0.51, "RPBE": -0.51}], "agreement": {"margin": 0.03, "all methods but RPBE": {"on_each_member's_sign": {"agree": 3, "disagree": 0}, "on_each_pair's_order": {"agree": 2, "disagree": 0, "too_close_to_tell": 1}}, "all methods": {"on_each_member's_sign": {"agree": 3, "disagree": 0}, "on_each_pair's_order": {"agree": 2, "disagree": 1}}, "HSE06-D3(BJ) against r²SCAN+rVV10": {"on_each_member's_sign": {"agree": 3, "disagree": 0}, "on_each_pair's_order": {"agree": 3, "disagree": 0}, "mean_difference": -0.0567, "mean_absolute_difference_as_percent_of_the_mean_size": 13.0, "mean_absolute_difference_in_changes_between_members_as_percent_of_their_mean_size": 21.1}, "rev-vdW-DF2 against r²SCAN+rVV10": {"on_each_member's_sign": {"agree": 3, "disagree": 0}, "on_each_pair's_order": {"agree": 2, "disagree": 0, "too_close_to_tell": 1}, "mean_difference": 0.0233, "mean_absolute_difference_as_percent_of_the_mean_size": 8.4, "mean_absolute_difference_in_changes_between_members_as_percent_of_their_mean_size": 42.1}, "RPBE against r²SCAN+rVV10": {"on_each_member's_sign": {"agree": 3, "disagree": 0}, "on_each_pair's_order": {"agree": 2, "disagree": 1}, "mean_difference": 0.0167, "mean_absolute_difference_as_percent_of_the_mean_size": 13.0, "mean_absolute_difference_in_changes_between_members_as_percent_of_their_mean_size": 73.7}}}]}